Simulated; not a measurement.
{"formula": "BiAs3S6", "space_group": "P2_1/m", "property": "relaxed structure and formation energy", "method": {"name": "r²SCAN+rVV10", "program": "dft", "known_error": "On crystals of molecules or chains in our tests, it missed measured formation enthalpies by 0.07 eV per atom and volumes by 3% on average. Its competing phases and elements may have used one too. Put on one zero, their energies agreed within 0.13 meV per atom in nine of ten, but about one magnetic run in fifty ended in another state."}, "notes": ["The values with spin–orbit coupling rest on a further run, with no atom moved. All the others leave it out. In our tests on four compounds of Pb, formation energies lay 0.12 eV per atom below measured enthalpies on average without the coupling, and 0.03 below with it.", "The hull is built from a list of measured and predicted phases of these elements, in the same method. Most of those were relaxed by a learned potential and then loosely by DFT, which in a few left the potential's cell as it was.", "Without spin–orbit coupling, which lowers free atoms of Tl, Pb, Bi and Po, the cohesive energy is too high.", "A label such as As1 counts that element's sites, in the structure's order.", "The formation energy is relative to rhombohedral Bi, grey As and orthorhombic S₈.", "Our list of phases has no other structure of this formula, so none was compared."], "caution": "Some of these results are doubtful; see the notes after them.", "structure": {"cell": {"a": 11.305, "b": 3.684, "c": 11.521, "beta": 108.84}, "sites": [["Bi", "2e", 0.1751, 0.25, 0.0098], ["As", "2e", 0.3634, 0.25, 0.4468], ["As", "2e", 0.6052, 0.25, 0.1347], ["As", "2e", 0.9177, 0.25, 0.6611], ["S", "2e", 0.1402, 0.25, 0.4805], ["S", "2e", 0.2471, 0.25, 0.8016], ["S", "2e", 0.5612, 0.25, 0.4012], ["S", "2e", 0.603, 0.25, 0.9392], ["S", "2e", 0.7458, 0.25, 0.7227], ["S", "2e", 0.9775, 0.25, 0.1246]], "relaxed_in": "r²SCAN+rVV10", "before_relaxation": {"source": "a calculated one from the Alexandria database", "space_group": "P2_1/m", "cell": {"a": 11.484, "b": 3.727, "c": 11.916, "beta": 108.98}, "sites": [["Bi", "2e", 0.1776, 0.25, 0.012], ["As", "2e", 0.3592, 0.25, 0.4387], ["As", "2e", 0.6065, 0.25, 0.1343], ["As", "2e", 0.9157, 0.25, 0.6823], ["S", "2e", 0.1449, 0.25, 0.4587], ["S", "2e", 0.2469, 0.25, 0.8056], ["S", "2e", 0.5815, 0.25, 0.4189], ["S", "2e", 0.6027, 0.25, 0.943], ["S", "2e", 0.7459, 0.25, 0.739], ["S", "2e", 0.9773, 0.25, 0.1192]]}}, "values": {"formation_energy_eV_per_atom": -0.183, "energy_above_hull_meV_per_atom": 59, "cohesive_energy_eV_per_atom": 3.2, "band_gap_eV": 0.99, "gap_is_direct": false, "least_direct_gap_eV": 1.11, "density_g_per_cm3": 4.58, "volume_Å3_per_atom": 22.71, "magnetic_order": "none", "formation_energy_with_spin_orbit_eV_per_atom": -0.151, "band_gap_with_spin_orbit_eV": 0.9, "least_direct_gap_with_spin_orbit_eV": 1.03, "dimensions_of_bonding": 1, "is_polar": false, "nearest_neighbours_Å": {"As–S": 2.24, "Bi–S": 2.65}, "neighbours": {"Bi": "6 S at 2.65 to 3.01 Å [2 more S at 3.45 Å]", "As1": "6 S at 2.46 to 2.68 Å [AsS₆ octahedron, angles 83 to 95°]", "As2 and As3": "3 S at 2.24 to 2.44 Å [AsS₃ trigonal pyramid]", "S1 and S3": "3 As at 2.41 to 2.67 Å", "S2": "2 As at 2.44 Å (98° apart) and 1 Bi at 2.77 Å", "S4": "1 As at 2.24 Å and 2 Bi at 3.01 Å", "S5": "3 As (1 at 2.27 and 2 at 2.68 Å)", "S6": "3 Bi (2 at 2.65 and 1 at 2.94 Å)"}, "shortest_distances_of_other_pairs_Å": {"Bi–Bi": 3.68}, "lowest_mixture_of_other_formulas": [{"formula": "As2S3", "space_group": "P2_1/c", "share_of_atoms": 0.75, "formation_energy_eV_per_atom": -0.172, "structure_is_from": "the Materials Project"}, {"formula": "Bi2S3", "space_group": "Pnma", "share_of_atoms": 0.25, "formation_energy_eV_per_atom": -0.454, "structure_is_from": "the Materials Project"}], "energy_above_that_mixture_meV_per_atom": 59}, "notes_on_the_results": {"notes": ["DFT reaches this structure both by itself and after a learned potential has taken the relaxation's first steps. Its relaxation looked for no distortion of lower symmetry, except any that an order of spins or orbitals brings. A separate calculation of its harmonic phonons, in the same method, gave an imaginary mode. That may mean that the crystal would distort at 0 K. These values are for the structure as given.", "Through its 6 S, Bi shares edges with 4 Bi and 2 As. Through its 6 S, As1 shares edges with 6 As. Through its 3 S, As2 shares edges with 2 Bi, and corners with 2 As (As–S–As 98°). Through its 3 S, As3 shares edges with 2 As, and corners with 2 As (As–S–As 100°).", "The strongest bonds, judged by their lengths, form chains, and the shortest contact between those is As–S at 2.89 Å.", "No moments survive from a start with parallel spins.", "The band gap is indirect, from a point near k = (0.56, 0.14, −0.43) to the zone-boundary point k = (0, 0, 0.5). The least direct gap lies at the zone-boundary point k = (0, 0, 0.5). Here k is in the reciprocal axes of the conventional cell.", "Spin–orbit coupling narrows the gap in r²SCAN+rVV10 little, if at all. In our tests on such compounds of Pb, Bi or Po, that gap was typically 20 to 30% narrower than HSE06's, which may itself be too wide."]}, "run_times": {"relaxation_and_ground_state": ["The learned potential PET-MAD, first guess at the structure, which DFT may not use (20 atoms): 16 s on 4 vCPUs (AMD EPYC).", "r²SCAN+rVV10 single point, 2 runs (20 atoms, spin-polarised): 9 s (20 k-points) and 9 s (18 k-points) on 16 vCPUs (AMD EPYC).", "r²SCAN+rVV10 single point (20 atoms, 18 k-points): 11 s on 4 vCPUs (AMD EPYC).", "r²SCAN+rVV10 relaxation, 4 runs (20 atoms): from 13 s (90 k-points, 2 steps) to 34 s (24 k-points, 16 steps) on 16 vCPUs (AMD EPYC), summing to 80 s.", "r²SCAN+rVV10 single point with band energies, 2 runs (20 atoms, 24 k-points): 8 s (bands at 20 k-points) and 12 s (bands at 59 k-points) on 16 vCPUs (AMD EPYC).", "r²SCAN+rVV10+SOC single point with band energies (20 atoms, 18 k-points, bands at 11 k-points): 15 s on 16 vCPUs (AMD EPYC).", "Together these used 37 vCPU-minutes."]}}